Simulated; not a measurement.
{"formula": "BaYbCo4O7", "space_group": "Cc", "property": "effective masses", "method": {"name": "r²SCAN+U without spin–orbit coupling or phonons, as the bare bands' conductivity masses, averaged over each edge's carriers at 300 K", "program": "The DFT code and BoltzTraP2 26.3.1"}, "notes": ["A carrier's mass is the harmonic mean over directions.", "The distance to the next band is the least at one k-point, among the states within 0.1 eV of the edge.", "A density-of-states mass is that of one band with both spins which would hold as many carriers.", "Spin–orbit coupling on its heavy atoms can change the masses markedly.", "The moments are held in their order, which a real crystal may have lost at 300 K. Another order, even of nearly the same energy, can halve or double a heavy mass.", "Values are capped at 50 mₑ. A heavier mass is only rough, and the interpolation's noise can make it far too light.", "These masses can depend strongly on the U, and with the same U two codes differed by a quarter in one of our tests. Real carriers in such a crystal may hop as small polarons, which are left out.", "Coordinates of k are in the reciprocal axes of the conventional cell.", "The remaining notes are on the crystal's structure and ground state.", "r²SCAN binds trivalent Yb too weakly, by about 0.6 eV for each Yb atom beyond its usual error, and divalent YbCl₂ by 0.4, in our tests against measurement. It also puts Yb's filled 4f levels too high, which narrows the gap of a compound of divalent Yb or closes it.", "Beside the open 4f shell of trivalent Ce, Eu or Yb, the gap in r²SCAN+U usually opens at the 4f levels, and was 4 to 8 times too narrow in our tests on five oxides.", "r²SCAN+U can choose the wrong magnetic order, or give one to a crystal that really has none.", "With a U, an order of the d orbitals can distort a crystal far more than it really does."], "caution": "Some of these results are doubtful; see the notes after them.", "values": {"electron_mass_mₑ": 30, "electron_masses_by_direction_mₑ": {"along b": 14, "along a": 36, "along c": "over 50"}, "electron_density_of_states_mass_mₑ": 18, "effective_density_of_conduction_states_at_300_K_per_cm3": 2e+21, "conduction_bottom_at": "zone-boundary point k = (0.5, 0.5, −0.5)", "distance_to_the_next_conduction_band_of_its_spin_eV": 0.0, "distance_to_the_conduction_bottom_of_the_other_spin_eV": 2.21, "hole_mass_mₑ": 5.9, "hole_masses_by_direction_mₑ": {"along b": 3.7, "at 8° from a": 5.3, "at 8° from the normal to the ab plane": 20}, "hole_density_of_states_mass_mₑ": 5.7, "effective_density_of_valence_states_at_300_K_per_cm3": 3.4e+20, "valence_top_at": "zone-boundary point k = (0.5, 0.5, −0.5)", "distance_to_the_next_valence_band_of_its_spin_eV": 0.05, "distance_to_the_valence_top_of_the_other_spin_eV": 0.04}, "structure": {"cell": {"a": 6.271, "b": 10.84, "c": 10.271, "beta": 90.37}, "sites": [["Ba", "4a", 0, 0.1669, 0], ["Yb", "4a", 0.0065, 0.1668, 0.379], ["Co", "4a", 0.008, 0.4949, 0.4403], ["Co", "4a", 0.2605, 0.0922, 0.6856], ["Co", "4a", 0.2736, 0.4201, 0.1893], ["Co", "4a", 0.4896, 0.1708, 0.187], ["O", "4a", 0.0045, 0.4969, 0.2475], ["O", "4a", 0.0394, 0.0049, 0.7563], ["O", "4a", 0.2662, 0.2613, 0.2737], ["O", "4a", 0.273, 0.2601, 0.7331], ["O", "4a", 0.2819, 0.1034, 0.5067], ["O", "4a", 0.2852, 0.4445, 0.0005], ["O", "4a", 0.4342, 0.1701, 0.0005]], "relaxed_in": "r²SCAN+U (U = 2.3 eV on Co)", "starting_structure": "a measured one from the Crystallography Open Database"}, "ground_state": {"method": "r²SCAN+U", "program": "dft", "energy_above_hull_meV_per_atom": 0, "magnetic_order": "ferrimagnetic"}, "notes_on_the_results": {"notes": ["Electrons, whose edge lies at the zone-boundary point k = (0.5, 0.5, −0.5): 14.3 mₑ along b, 36.1 along a and 1200 along c, with a harmonic mean of 30.5. Their density-of-states mass, that of one band with both spins which would hold as many carriers as all their valleys do, is 18.3 mₑ. At the edge's own wavevector, the next band of its spin lies 0.07 eV higher. Among the states within 0.1 eV of the edge, that vertical distance falls to zero. The other spin's edge lies about 2.21 eV higher.", "HSE06 puts the conduction bottom at zone-boundary point k = (0, 1, 0), so the electrons' masses may differ from these.", "The gap of these bands, 0.53 eV, is well under HSE06's, 1.93, but HSE06 can overstate the gaps of such compounds, so either may be the nearer.", "The real crystal may be a metal, without these band edges.", "The remaining notes are on the crystal's structure and ground state.", "The crystal's relaxation began in space group P31c with 26 atoms in the primitive cell, and didn't keep that symmetry.", "One structure of this formula that might lie lower, BaYbCo₄O₇ (from the Materials Project, space group Pna2_1, with 52 atoms in its primitive cell), went uncalculated, so the energy above the hull may be too low."], "on_the_method": {"known_error": "We have no test on magnets or on bands as narrow as its electrons' and holes', whose masses depend strongly on the functional and the U, and whose real carriers often hop as small polarons."}}, "run_times": {"this_property": ["r²SCAN+U single point with band energies, 8 runs (26 atoms, 120 k-points, spin-polarised): from 8.2 min (bands at 1 k-point) to 13 min (bands at 273 k-points) on 16 vCPUs (AMD EPYC), summing to 85 min.", "BoltzTraP2, band interpolation and Boltzmann transport (26 atoms, 16 bands, 388 irreducible k-points): 7 s on 4 vCPUs (Intel Xeon).", "Together these used 23 vCPU-hours."]}}